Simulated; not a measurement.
{"formula": "Ba2AgGaS4", "space_group": "P2_1/c", "property": "electric field gradients and quadrupole couplings", "method": {"name": "r²SCAN+rVV10", "program": "dft", "known_error": "In our tests on 74 crystals, 83 quadrupole couplings of various elements lay typically 10% from the measured ones, and within 25% four times in five, though small ones can be far off."}, "notes": ["The gradients are for atoms at rest. Vzz is the tensor's principal value of largest size. A coupling is the size of eQVzz/h, for the isotope's tabulated quadrupole moment Q (Stone, IAEA, INDC(NDS)-0833, 2021). A site's number counts its element's sites in the structure's order.", "The remaining notes are on the crystal's structure and ground state.", "r²SCAN+rVV10 puts Cu's and Ag's filled d levels too high, so such a compound's gap is typically 0.6 to 1.1 eV too narrow, and can close."], "caution": "Some of these results are doubtful; see the notes after them.", "values": {"sites": {"Ag": {"Vzz_1e21_V_per_m2": -8.91, "asymmetry": 0.52}, "Ba1": {"Vzz_1e21_V_per_m2": 3.1, "asymmetry": 0.45, "isotope": "137Ba", "quadrupole_coupling_size_MHz": 17.7, "highest_NQR_line_MHz": 9.15}, "Ba2": {"Vzz_1e21_V_per_m2": 3.07, "asymmetry": 0.88, "isotope": "137Ba", "quadrupole_coupling_size_MHz": 17.5, "highest_NQR_line_MHz": 9.84}, "Ga": {"Vzz_1e21_V_per_m2": 1.97, "asymmetry": 0.76, "Vzz_axis": "towards a neighbouring S", "isotope": "69Ga", "quadrupole_coupling_size_MHz": 8.13, "highest_NQR_line_MHz": 4.44}, "S1": {"Vzz_1e21_V_per_m2": 9.28, "asymmetry": 0.49, "isotope": "33S", "quadrupole_coupling_size_MHz": 15.6, "highest_NQR_line_MHz": 8.09}, "S2": {"Vzz_1e21_V_per_m2": 10.4, "asymmetry": 0.07, "isotope": "33S", "quadrupole_coupling_size_MHz": 17.4, "highest_NQR_line_MHz": 8.7}, "S3": {"Vzz_1e21_V_per_m2": 10.6, "asymmetry": 0.07, "isotope": "33S", "quadrupole_coupling_size_MHz": 17.8, "highest_NQR_line_MHz": 8.93}, "S4": {"Vzz_1e21_V_per_m2": 9.97, "asymmetry": 0.6, "isotope": "33S", "quadrupole_coupling_size_MHz": 16.7, "highest_NQR_line_MHz": 8.86}}}, "structure": {"cell": {"a": 8.274, "b": 7.074, "c": 14.535, "beta": 106.61}, "sites": [["Ag", "4e", 0.1867, 0.2253, 0.1222], ["Ba", "4e", 0.06, 0.209, 0.3739], ["Ba", "4e", 0.4422, 0.706, 0.1367], ["Ga", "4e", 0.3062, 0.731, 0.366], ["S", "4e", 0.1228, 0.7404, 0.9582], ["S", "4e", 0.2438, 0.5354, 0.7519], ["S", "4e", 0.2538, 0.0255, 0.7692], ["S", "4e", 0.418, 0.2397, 0.5446]], "relaxed_in": "r²SCAN+rVV10", "starting_structure": "a guess, made by putting other elements into another crystal's structure, and relaxing or resizing it with learned potentials"}, "ground_state": {"method": "r²SCAN+rVV10", "program": "dft", "energy_above_hull_meV_per_atom": 0, "magnetic_order": "none"}, "notes_on_the_results": {"notes": ["By Löwdin's projections, Ga's p orbital along the axis of Vzz holds 0.56 electrons, and the two across it 0.59 each on average. These counts move charge from anions to cations, so they compare only between sites with like neighbours, and to about 0.03 electron. In our tests an imbalance of under 0.2 electron followed the gradient poorly.", "Where the asymmetry is near 1, Vzz's sign and axis say little."]}, "run_times": {"this_property": ["r²SCAN+rVV10 single point with electric field gradients (32 atoms, 48 k-points): 26 s on 16 vCPUs (AMD EPYC).", "r²SCAN+rVV10 single point (32 atoms, 48 k-points): 35 s on 16 vCPUs (AMD EPYC).", "Together these used 16 vCPU-minutes."]}}